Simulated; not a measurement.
{"formula": "Zn2NiAsO6", "space_group": "C2/c", "property": "effective masses", "method": {"name": "r²SCAN+U without spin–orbit coupling or phonons, as the bare bands' conductivity masses, averaged over each edge's carriers at 300 K", "program": "The DFT code and BoltzTraP2 26.3.1"}, "notes": ["A carrier's mass is the harmonic mean over directions.", "The distance to the next band is the least at one k-point, among the states within 0.1 eV of the edge.", "The moments are held in their order, which a real crystal may have lost at 300 K. Another order, even of nearly the same energy, can halve or double a heavy mass.", "These masses can depend strongly on the U, and with the same U two codes differed by a quarter in one of our tests. Real carriers in such a crystal may hop as small polarons, which are left out.", "The remaining notes are on the crystal's structure and ground state.", "In our tests on oxides, the gap in r²SCAN with a U missed measured ones by 0.5 eV on average, and was about as often too wide as too narrow.", "r²SCAN+U can choose the wrong magnetic order, or give one to a crystal that really has none."], "caution": "Some of these results are doubtful; see the notes after them.", "structure": {"cell": {"a": 9.446, "b": 8.492, "c": 5.14, "beta": 94.99}, "sites": [["Zn", "8f", 0.1855, 0.0987, 0.291], ["Ni", "4e", 0, 0.4162, 0.25], ["As", "4e", 0, 0.7582, 0.25], ["O", "8f", 0.0992, 0.2629, 0.0743], ["O", "8f", 0.1063, 0.4137, 0.6253], ["O", "8f", 0.1262, 0.1065, 0.6457]], "relaxed_in": "r²SCAN+U (U = 2.4 eV on Ni)", "starting_structure": "a calculated one from the Alexandria database"}, "values": {"electron_mass_mₑ": 3.5, "electron_masses_by_direction_mₑ": {"along b": 1.5, "at 17° from a": 7.2, "at 17° from the normal to the ab plane": 15}, "electron_density_of_states_mass_mₑ": 5.4, "effective_density_of_conduction_states_at_300_K_per_cm3": 3.1e+20, "distance_to_the_next_conduction_band_of_its_spin_eV": 0.0, "hole_mass_mₑ": 8.3, "hole_masses_by_direction_mₑ": {"at 6° from [101]": 3.5, "at 27° from [10−1]": 18, "along b": 48}, "hole_density_of_states_mass_mₑ": 9.5, "effective_density_of_valence_states_at_300_K_per_cm3": 7.4e+20, "distance_to_the_next_valence_band_of_its_spin_eV": 0.0}, "ground_state": {"method": "r²SCAN+U", "program": "dft", "energy_above_hull_meV_per_atom": 18, "magnetic_order": "antiferromagnetic"}, "notes_on_the_results": {"notes": ["The gap of these bands, 1.09 eV, is well under HSE06's, 2.63, but HSE06 can overstate the gaps of such compounds, so either may be the nearer.", "The magnetic cell is twice as large as the crystal's primitive cell. That folds the bands, so the next band can be the same one, brought from another wavevector."], "on_the_method": {"known_error": "We have no test on magnets or on bands as narrow as its electrons' and holes', whose masses depend strongly on the functional and the U, and whose real carriers often hop as small polarons."}}, "run_times": {"this_property": ["r²SCAN+U single point with band energies, 9 runs (40 atoms, 90 k-points, spin-polarised): from 31 s (bands at 46 k-points) to 2.1 min (bands at 137 k-points) on 16 vCPUs (AMD EPYC), summing to 13 min.", "BoltzTraP2, band interpolation and Boltzmann transport (40 atoms, 14 bands, 541 irreducible k-points): 7 s on 4 vCPUs (Intel Xeon).", "Together these used 3.6 vCPU-hours."]}}